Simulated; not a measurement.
{"formula": "Sr5Al", "space_group": "P4/mmm", "property": "Bader charges", "method": {"name": "r²SCAN, with Bader's analysis of the density", "program": "our DFT code", "known_error": "In our tests on over 100 crystals, our DFT code's and VASP's mean charges of an element differed by 0.01 e in the median, and by about 0.3 e at most, in perchlorates, where our DFT code's match a calculation with all the electrons."}, "notes": ["Sites are numbered by element in the order of the structure's list, and are given only where an element's atoms differ by 0.05 e or more.", "A Bader charge is not an oxidation state: in a salt it's usually smaller, and in an alloy it also counts how the atoms share the space.", "Our own script averages the atoms' charges, and gives any maximum of the density on a bond between two like atoms of a non-metal or metalloid to those atoms."], "caution": "Some of these results are doubtful; see the notes after them.", "values": {"mean_charges_e": null}, "structure": {"cell": {"a": 4.024, "c": 17.465}, "sites": [["Sr", "1a", 0, 0, 0], ["Sr", "2g", 0, 0, 0.3886], ["Sr", "2h", 0.5, 0.5, 0.1924], ["Al", "1d", 0.5, 0.5, 0.5]], "relaxed_in": "r²SCAN", "starting_structure": "a calculated one from the Alexandria database"}, "ground_state": {"method": "r²SCAN", "program": "our DFT code", "energy_above_hull_meV_per_atom": 36, "magnetic_order": "antiferromagnetic"}, "notes_on_the_results": {"notes": ["A run for this analysis departs from the ground state's: the energy differs by over 25 meV per atom and a moment differs by 0.19 μB. So one of the two isn't converged, or they are in different states. For that reason its figures, which follow, don't count as the crystal's values.", "Bader charges, in e, as each element's mean: Sr +0.39 and Al −1.95.", "Where an element's atoms differ, their charges by site are: Sr1 −0.02, Sr2 +1.09 and Sr3 −0.11.", "The atoms' regions have mean volumes, in Å³, of: Sr 45.4 and Al 55.7.", "The remaining notes are on the crystal's structure and ground state.", "DFT often gives a metal weak moments that the real one lacks, so this one's may not be real."]}, "run_times": {"this_property": ["Our DFT code, r²SCAN single point with Bader charges, 2 runs (12 atoms, 144 k-points, spin-polarised): 45 to 62 s each on 16 vCPUs (AMD EPYC)."]}}